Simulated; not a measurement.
{"formula": "Mn2Co2NiRhAl2", "space_group": "P-4m2", "property": "magnetic moments under pressure", "method": {"name": "r²SCAN, from cells of slightly less and more volume with the shape and atoms relaxed, at 0 K", "program": "dft", "known_error": "In our tests of r²SCAN on three strongly magnetic metals, the net moment's fall with pressure was within 12% of the measured one in two of them, but three times too small in YFe₂, and in 29 crystals whose d ln m/d ln V was 1 or more, another meta-GGA found no magnetic order in half, and typically differed by a factor of two in the rest."}, "notes": ["The remaining notes are on the crystal's structure and ground state.", "r²SCAN puts the magnetic metals Cr, Fe and Co too low in energy beside many of their compounds, so one that has been made can seem unstable, most of all where that element is among its competing phases.", "r²SCAN can give a metal moments that are too large, or that the real one lacks, and can choose the wrong order."], "structure": {"cell": {"a": 4.098, "c": 5.8}, "sites": [["Mn", "2g", 0, 0.5, 0.242], ["Co", "1a", 0, 0, 0], ["Co", "1c", 0.5, 0.5, 0.5], ["Ni", "1b", 0.5, 0.5, 0], ["Rh", "1d", 0, 0, 0.5], ["Al", "2g", 0, 0.5, 0.7531]], "relaxed_in": "r²SCAN", "starting_structure": "a calculated one from the Open Quantum Materials Database"}, "values": {"log_moment_slope_with_log_volume": 0.52, "hydrostatic_bulk_modulus_GPa": 180}, "ground_state": {"method": "r²SCAN", "program": "dft", "energy_above_hull_meV_per_atom": 53, "magnetic_order": "ferromagnetic"}, "notes_on_the_results": {"notes": ["With 2% less and more volume (steps of 0.02 in ln V), and the shape and atoms relaxed, in the same magnetic order, the pressure changes by +3.80 and −3.41 GPa, which is a bulk modulus of 180 GPa. Each 1% of volume changes a by 0.33% and c by 0.34%.", "The integral of the spin density's size, which is 1.39 μB per atom, changes by −1.00% when squeezed and by +1.08% when stretched, so d ln m/d ln V is 0.52. The net moment changes by −0.052 and +0.068 μB per formula unit."]}, "run_times": {"this_property": ["r²SCAN relaxation in a fixed cell, 7 runs (8 atoms, 864 k-points, spin-polarised): from 10 s (1 step) to 23 s (2 steps) on 16 vCPUs, summing to 1.9 min."]}}